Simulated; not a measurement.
{"formula": "Ga3VO7", "space_group": "R3m", "property": "phonon spectrum", "method": {"name": "harmonic phonons by finite displacements in r²SCAN", "program": "The DFT code for the forces and phonopy 4.13 for the dynamical matrices, with our own scripts for the force constants, their interpolation and the sums", "known_error": "In our tests of r²SCAN on insulators without moments, the highest optical frequency at Γ, without any longitudinal shift, was typically 1.3% from the measured one (91 crystals) and the entropy at 298 K 1.2% (62), with nine in ten within about 6 and 4%, but one soft polar mode was 30% too low. Those tests had phonopy's usual interpolation, and not this one, which hasn't been tested against measurement. It's least sure for the softest sound waves, which it can make too stiff or too soft, and so for the displacements, above all in layers, chains or molecules."}, "notes": ["The force constants are from frozen waves at 4 distinct wavevectors, on a superlattice that is at least 10 Å across.", "The LO–TO splitting is from Born charges and ε∞ found by perturbation theory with r²SCAN.", "The optical frequencies at Γ are without the shift of the longitudinal modes.", "The sums over the modes are given whether or not the crystal survives to each temperature, and leave out anharmonicity and thermal expansion.", "An instability between the calculated wavevectors could be missed, as could a weak one to a uniform strain.", "The Debye temperature is that of a Debye spectrum with the same mean frequency, and can lie far from the usual one, which rests on the sound waves.", "Wavevectors q are in the reciprocal axes of the conventional cell. After ≡ comes the shortest equivalent one.", "The remaining notes are on the crystal's structure and ground state.", "In our tests on thirteen oxides of pentavalent V, the gap in r²SCAN was from 13% narrower than the measured one to 30% wider, and more often wider."], "structure": {"cell": {"a": 8.074, "c": 6.941}, "sites": [["Ga", "9b", 0.1253, 0.8747, 0], ["V", "3a", 0, 0, 0.594], ["O", "3a", 0, 0, 0.8521], ["O", "9b", 0.2031, 0.7969, 0.774], ["O", "9b", 0.2201, 0.7799, 0.1869]], "relaxed_in": "r²SCAN", "starting_structure": "a calculated one, made by putting other elements into a structure from the Materials Project or the Crystallography Open Database and relaxing it with the learned potential PET-OMat"}, "values": {"has_imaginary_modes": false, "highest_frequency_cm-1": 1043, "optical_frequencies_at_gamma_cm-1": [37, 109, 109, 169, 169, 190, 209, 238, 238, 292, 311, 311, 339, 339, 362, 362, 370, 383, 424, 424, 520, 520, 541, 574, 652, 652, 803, 957, 957, 1014], "highest_longitudinal_frequency_at_gamma_cm-1": 1042, "frequencies_at_zone_boundary_cm-1": {"q = (1/2, 0, 1/2)": [54, 87, 88, 129, 132, 143, 154, 175, 184, 221, 263, 271, 274, 288, 306, 320, 329, 334, 353, 379, 388, 446, 452, 530, 535, 544, 627, 647, 656, 816, 956, 995, 1041], "q = (0, 1/2, 1) ≡ (1/2, 1/2, 0)": [70, 106, 125, 133, 140, 145, 147, 179, 203, 222, 242, 264, 272, 291, 303, 325, 329, 347, 379, 382, 402, 440, 474, 521, 534, 553, 592, 609, 647, 816, 972, 998, 1023], "q = (0, 0, 3/2) ≡ (0, 1, 1/2)": [87, 87, 98, 109, 109, 128, 154, 173, 173, 217, 217, 267, 267, 268, 325, 337, 337, 382, 397, 397, 397, 489, 489, 507, 538, 538, 608, 608, 613, 808, 980, 980, 1014]}, "dispersion_cm-1": {"(ζ, 0, 0)": {"ζ = 0": [0, 0, 0, 37, 109, 115, 169, 170, 190, 209, 238, 267, 292, 311, 316, 339, 345, 362, 370, 376, 383, 424, 428, 520, 541, 573, 610, 652, 654, 803, 957, 1014, 1042], "ζ = 3/4*": [72, 94, 100, 131, 138, 147, 169, 175, 198, 207, 249, 270, 278, 291, 308, 321, 329, 339, 379, 385, 414, 442, 465, 516, 541, 547, 590, 622, 637, 816, 970, 995, 1029], "ζ = 3/2": [70, 106, 125, 133, 140, 145, 147, 179, 203, 222, 242, 264, 272, 291, 303, 325, 329, 347, 379, 382, 402, 440, 474, 521, 534, 553, 592, 609, 647, 816, 972, 998, 1023]}, "(ζ, ζ, 0)": {"ζ = 0": [0, 0, 0, 37, 109, 115, 169, 170, 190, 209, 238, 267, 292, 311, 316, 339, 345, 362, 370, 376, 383, 424, 428, 520, 541, 573, 610, 652, 654, 803, 957, 1014, 1042], "ζ = 1/3*": [89, 93, 104, 116, 130, 151, 162, 173, 184, 215, 248, 269, 278, 301, 308, 319, 329, 343, 377, 384, 398, 437, 456, 521, 539, 566, 588, 624, 648, 812, 966, 1007, 1026], "ζ = 1/2": [70, 106, 125, 133, 140, 145, 147, 179, 203, 222, 242, 264, 272, 291, 303, 325, 329, 347, 379, 382, 402, 440, 474, 521, 534, 553, 592, 609, 647, 816, 972, 998, 1023]}, "(0, 0, ζ)": {"ζ = 0": [0, 0, 0, 37, 109, 109, 169, 169, 190, 209, 238, 238, 301, 311, 311, 339, 339, 362, 362, 372, 422, 424, 424, 520, 520, 541, 652, 652, 691, 839, 957, 957, 1041], "ζ = 3/4*": [70, 70, 77, 138, 138, 159, 159, 168, 205, 241, 241, 256, 283, 283, 310, 328, 328, 347, 363, 363, 407, 455, 455, 521, 537, 537, 609, 636, 636, 827, 976, 976, 1040], "ζ = 3/2": [87, 87, 98, 109, 109, 128, 154, 173, 173, 217, 217, 267, 267, 268, 325, 337, 337, 382, 397, 397, 397, 489, 489, 507, 538, 538, 608, 608, 613, 808, 980, 980, 1014]}}, "density_of_states": {"bin_width_cm-1": 100, "percent_of_modes": [7, 20, 15, 21, 7, 10, 8, 0, 3, 5, 4]}, "mean_frequency_cm-1": 398, "mean_frequency_by_element_cm-1": {"Ga": 236, "V": 441, "O": 461}, "debye_temperature_of_the_mean_frequency_K": 763, "widest_gap_cm-1": 117, "branch_groups": [{"branches": 23, "range_cm-1": [0, 490], "kinetic_energy_percent": {"O": 53, "Ga": 38}}, {"branches": 3, "range_cm-1": [507, 574], "kinetic_energy_percent": {"O": 90}}, {"branches": 3, "range_cm-1": [587, 691], "kinetic_energy_percent": {"O": 92}}, {"branches": 1, "range_cm-1": [803, 839], "kinetic_energy_percent": {"O": 85, "V": 15}}, {"branches": 3, "range_cm-1": [956, 1043], "kinetic_energy_percent": {"O": 82, "V": 17}}], "zero_point_energy_meV_per_atom": 74.0, "vibrational_free_energy_meV_per_atom": {"50 K": 74, "100 K": 72, "200 K": 64, "298 K": 48, "600 K": -35, "1000 K": -199}, "vibrational_entropy_J_per_K_mol_atoms": {"50 K": 1.2, "100 K": 4.6, "200 K": 12.2, "298 K": 18.7, "600 K": 33.2, "1000 K": 45.1}, "isochoric_heat_capacity_J_per_K_mol_atoms": {"50 K": 2.8, "100 K": 7.5, "200 K": 14.4, "298 K": 18.2, "600 K": 22.6, "1000 K": 24.0}, "isochoric_specific_heat_at_298_K_J_per_g_K": 0.538, "mean_on_site_force_constant_N_per_m": {"Ga": 294, "V": 859, "O": 269}, "rms_displacement_along_one_axis_at_298_K_Å": {"Ga": 0.068, "V": 0.071, "O": 0.104}, "rms_displacement_along_one_axis_at_0_K_Å": {"Ga": 0.037, "V": 0.037, "O": 0.061}, "rms_displacement_by_axis_at_298_K_Å": {"Ga": {"c": 0.067, "perpendicular to c": 0.069}, "V": {"c": 0.055, "perpendicular to c": 0.078}, "O": {"c": 0.1, "perpendicular to c": 0.106}}}, "ground_state": {"method": "r²SCAN", "program": "dft", "energy_above_hull_meV_per_atom": 22, "magnetic_order": "none"}, "notes_on_the_results": {"notes": ["For the interpolation, each force constant, apart from the dipoles' part, which is summed by Ewald's method, is shared among its pair's periodic images, with weights that fall as the seventh power of their distance, and the shares are then adjusted to meet Born and Huang's conditions of rotational invariance and zero stress. That leaves the modes at the superlattice's own wavevectors as they were calculated.", "The zone's boundary is listed only where a wave doubles the cell. The softest mode there has 67% of its kinetic energy on O, 17% on V and 16% on Ga, and moves the atoms mostly perpendicular to c. O moves furthest.", "The dispersion's lines are in the reciprocal axes of the conventional cell, and run from Γ up to the wave that doubles the primitive cell. A point with * is interpolated, which is least sure for the lowest branches, and can make a real mode imaginary, or an imaginary one real. At ζ = 0 the longitudinal modes have their shift for that direction."]}, "run_times": {"this_property": ["r²SCAN single point, 17 runs (11 atoms, 128 k-points): 13 to 23 s each on 4 vCPUs (AMD EPYC), summing to 5.6 min.", "r²SCAN single point, 46 runs (22 atoms): from 10 s (64 k-points) to 26 s (4×4×4 k-mesh) on 16 vCPUs, summing to 11 min.", "r²SCAN DFPT permittivity and Born charges with their ground state (11 atoms, 100 k-points, further k-points of its own for the field's response): 8 s on 16 vCPUs (AMD EPYC).", "phonopy, phonon spectrum and thermal properties from given force constants (11 atoms): 2 s on 4 vCPUs (AMD EPYC).", "phonopy, phonon spectrum and thermal properties from given force constants (11 atoms): 11 s on 1 vCPU (Intel Xeon).", "phonopy, phonon density of states from given force constants (11 atoms): 4 s on 1 vCPU (Intel Xeon).", "phonopy, phonon dispersion from given force constants (11 atoms): 1 s on 1 vCPU (Intel Xeon).", "Together these used 3.4 vCPU-hours."]}}